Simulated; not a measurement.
{"formula": "TiTe2", "space_group": "P-3m1", "property": "plasma frequency and Fermi velocity", "method": {"name": "r²SCAN+rVV10", "program": "The DFT code and BoltzTraP2 26.3.1", "known_error": "In our tests on 28 metals, its plasma frequencies missed the measured ones by 13% in the median and were mostly too high, most of all in the magnets Fe and FeSn, at 1.7 and 2.6 times the measured."}, "notes": ["BoltzTraP2 interpolated the bands from 776 irreducible k-points. The sums over the Fermi surface are at 300 K, without spin–orbit coupling. The plasma frequency is Drude's, unscreened. All electrons are taken to have one mean free path λ, which isn't calculated. Correlations that make electrons heavier are left out."], "caution": "The crystal's structure or ground state is in some doubt; see the notes after the results.", "values": {"plasma_frequency_eV": 2.73, "rms_fermi_velocity_1e5_m_per_s": 4.26, "resistivity_times_mean_free_path_1e-16_ohm_m2": 30.6, "lowest_plasma_frequency_eV": 1.87, "highest_plasma_frequency_eV": 3.07, "resistivity_times_mean_free_path_along_best_axis_1e-16_ohm_m2": 24.4, "resistivity_times_mean_free_path_along_worst_axis_1e-16_ohm_m2": 62.9}, "structure": {"cell": {"a": 3.78, "c": 6.622}, "sites": [["Ti", "1a", 0, 0, 0], ["Te", "2d", "1/3", "2/3", 0.2564]], "relaxed_in": "r²SCAN+rVV10", "starting_structure": "a measured one from the Crystallography Open Database"}, "ground_state": {"method": "r²SCAN+rVV10", "program": "dft", "energy_above_hull_meV_per_atom": 0, "magnetic_order": "none"}, "notes_on_the_results": {"notes": ["The plasma frequency is 3.07 eV in the ab plane and 1.87 along c, with a root mean square of 2.73.", "The resistivity times λ is 24.4 × 10⁻¹⁶ Ω m² in the ab plane and 62.9 along c, with a harmonic mean of 30.6.", "The remaining notes are on the crystal's structure and ground state.", "Only estimates put some other structures of this formula higher, so one may still be lower. They rest on stored DFT results in the DFT code's r²SCAN, shifted by a fit to the scale of the DFT code's r²SCAN+rVV10. Only the shift depends on structures that a learned potential relaxed."]}, "run_times": {"this_property": ["r²SCAN+rVV10 single point with band energies, 4 runs (3 atoms, 648 k-points): from 7 s (bands at 107 k-points) to 9 s (bands at 320 k-points) on 4 vCPUs (AMD EPYC), summing to 32 s.", "r²SCAN+rVV10 single point with band energies (3 atoms, 648 k-points, bands at 776 k-points): 4 s on 16 vCPUs (AMD EPYC).", "BoltzTraP2, band interpolation and Boltzmann transport, 3 runs (3 atoms, 4 bands): from 6 s (107 irreducible k-points) to 10 s (776 irreducible k-points) on 4 vCPUs (AMD EPYC), summing to 23 s.", "Together these used 4.7 vCPU-minutes."]}}